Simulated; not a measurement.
{"formula": "ErPt3", "space_group": "Pm-3m", "property": "relaxed structure and ground state", "method": {"name": "PBE0", "program": "our DFT code", "in_general": "The crystal is relaxed with density functional theory in our DFT code, a plane-wave PAW code, using PBE0, a hybrid functional with a quarter of exact exchange, with spin. DFT starts from a learned potential's guess (PET-MAD or PET-OMat) where that lies near the starting structure, and from the starting structure too where the guess goes far. A few collinear magnetic orders are tried wherever a moment survives, and the relaxation keeps the starting symmetry unless such an order lowers it. All this is at 0 K, for perfectly ordered crystals, without zero-point energy, spin–orbit coupling, a Hubbard U or long-range dispersion forces. Here r²SCAN relaxes each crystal first and searches its magnetic orders. PBE0 then relaxes it again on a coarser k-mesh, and its energy is corrected to the usual mesh by the change that r²SCAN shows between the two. In HSE06, where we tested it, that leaves an error of about 2 meV per atom in an insulator, and up to 20 in a metal. Where both functionals give a crystal no moments and a gap of over 0.15 eV, and r²SCAN shows that the coarser mesh displaces its structure, that is corrected in the same way.", "caveats": ["Holding 4f in the core can leave false steps in formation energy against La and Lu, which keep it in the valence. We haven't measured them in PBE0. A frozen 4f shell overstates the lanthanides' contraction. In our r²SCAN tests against measured cells, insulators' volumes were typically 2% too large with Pr or Nd and 1 to 2% too small with Dy to Tm, against 0.5% too large with Y, La or Lu.", "Our PAW files hold the 4f electrons of Er in the core, as those of a trivalent ion, so its 4f moments and levels are left out unless a method treats that shell by name."]}, "notes": ["Er is calculated as trivalent, with its 4f electrons held in the core, so their moment and levels are left out. Its PAW file is pslibrary's, regenerated by Quantum ESPRESSO 7.5's atomic code with an added f projector that was set by agreement with VASP.", "Holding 4f in the core can leave false steps in formation energy against La and Lu, which keep it in the valence. We haven't measured them in PBE0. A frozen 4f shell overstates the lanthanides' contraction. In our r²SCAN tests against measured cells, insulators' volumes were typically 2% too large with Pr or Nd and 1 to 2% too small with Dy to Tm, against 0.5% too large with Y, La or Lu.", "PBE0 began from r²SCAN's result, and ran on a coarser k-mesh. Its energy is corrected to the usual mesh by the change that r²SCAN shows between the two, which in a metal leaves it uncertain by 5 to 20 meV per atom."], "values": {"volume_Å3_per_atom": 16.73, "density_g_per_cm3": 18.67, "formation_energy_eV_per_atom": -1.186, "band_gap_eV": 0.0, "magnetic_order_without_4f_moments": "none"}, "structure": {"cell": {"a": 4.06}, "sites": [["Er", "1a", 0, 0, 0], ["Pt", "3c", 0, 0.5, 0.5]], "relaxed_in": "PBE0", "starting_structure": "a measured one from the Crystallography Open Database", "before_relaxation": {"space_group": "Pm-3m", "cell": {"a": 4.052}, "sites": [["Er", "1a", 0, 0, 0], ["Pt", "3c", 0, 0.5, 0.5]]}}, "measured": ["Measured at an unlisted temperature: a = 4.052 Å (Erdmann and Keller, Journal of Solid State Chemistry 7, 40, 1973; COD 1524324). The relaxed volume is 0.6% larger."], "notes_on_the_results": {"notes": ["Relaxed ErPt₃: space group Pm-3m, 4 atoms in the primitive cell, 16.73 Å³ per atom, 18.67 g/cm³", "Neighbours: Er has 12 Pt at 2.87 Å [cuboctahedron]. Pt has 4 Er at 2.87 Å and 8 Pt at 2.87 Å [cuboctahedron].", "Formation energy: −1.186 eV per atom, from hcp Er (space group P6_3/mmc, with weak ferromagnetic 5d moments in PBE0) and fcc Pt (space group Fm-3m, ferromagnetic in the lowest state that our search found in PBE0, unlike the real metal).", "Magnetism: no moments. Er's 4f moment is left out, since its 4f electrons are held in the core. No lower state with moments came from a search in r²SCAN, or from a start with high spins in PBE0.", "r²SCAN had relaxed the crystal to 16.81 Å³ per atom.", "Band gap (PBE0): none, so it is a metal."]}, "run_times": {"this_calculation": ["The learned potential PET-OMat, first guess at the structure, which DFT may not use (4 atoms): 12 s on 4 vCPUs (Intel Xeon).", "Our DFT code, r²SCAN single point, 6 runs (4 atoms): from 2 s (500 k-points) to 7 s (500 k-points, spin-polarised, light settings) on 4 vCPUs (AMD EPYC), summing to 28 s.", "Our DFT code, r²SCAN relaxation, 2 runs (4 atoms): 8 s (9×9×9 k-mesh, 5 steps) and 14 s (3,456 k-points, 4 steps) on 4 vCPUs (AMD EPYC).", "Our DFT code, PBE0 single point, 3 runs (4 atoms, 500 k-points): from 59 s to 1.8 min (spin-polarised) on 16 vCPUs, summing to 4.1 min.", "Our DFT code, PBE0 relaxation (4 atoms, 500 k-points, 4 steps): 2.6 min on 16 vCPUs (Intel Xeon).", "Together these used 1.9 vCPU-hours."]}}